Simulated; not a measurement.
{"formula": "SrAg7F12", "space_group": "Cm", "property": "orbital make-up of the electronic states", "method": {"name": "r²SCAN, with Löwdin's projections of the states", "program": "our DFT code", "known_error": "In our tests on 61 crystals, our DFT code and VASP agreed within 0.05 eV on a centre and 1 point on a share nine times in ten, but another choice of orbitals often changes a share by 10 to 60% of itself, and typically moves a centre by 0.1 eV, or by 0.3 for an early metal's d and 0.7 for a metal's p."}, "notes": ["Our DFT code projects the states on free atoms' orbitals, made orthogonal by Löwdin's method, and our own script averages over energy, so counts and shares are approximate.", "A shell's centre is the mean energy of the middle 80% of its filled states, over all its element's atoms, and its marks are the means around their 10% and 90% points. Its count includes its share of the bonds, so a formally empty shell has one too.", "What a shell has below the lowest energy that is counted, as in the 2s bands of N, O and F, is left out, so its count can be short.", "Energies are from the Fermi level, and states are counted down to −12 eV. A shell may have gaps between its marks, so its centre is a mean and needn't be a level. Weight in a distant band can pull a mark far out, and the centre too.", "Densities of states are of both spins, and are converged to about 5%, except beside narrow peaks and in dips. Those at the Fermi level are averaged over about 0.1 eV, so beside a steep edge they take in its tail.", "The rest of the states lies in shells that aren't named, such as most elements' outer s, or in no orbital, as between the atoms. Most metals' empty p shells aren't projected on, so their neighbours' counts and shares take in part of that weight.", "The empty d shell of Sr is projected on for the shares, and not for the counts.", "The d shell of Sr is wide enough to take in part of the neighbours' states, so its weight at the Fermi level can be too high.", "The remaining notes are on the crystal's structure and ground state.", "Without a U, r²SCAN can turn an insulating oxide or halide with moments into a metal.", "r²SCAN can give a metal moments that are too large, or that the real one lacks, and can choose the wrong order."], "caution": "The crystal's structure or ground state is in some doubt; see the notes after the results.", "structure": {"cell": {"a": 11.342, "b": 8.696, "c": 8.218, "beta": 131.95}, "sites": [["Ag", "2a", 0, 0, 0], ["Ag", "2a", 0.0107, 0, 0.4388], ["Ag", "2a", 0.4519, 0, 0.9593], ["Ag", "4b", 0.2536, 0.2503, 0.0053], ["Ag", "4b", 0.2614, 0.2579, 0.5104], ["Sr", "2a", 0.4834, 0, 0.4771], ["F", "2a", 0.206, 0, 0.3538], ["F", "2a", 0.244, 0, 0.0458], ["F", "2a", 0.7707, 0, 0.6652], ["F", "2a", 0.7948, 0, 0.0317], ["F", "4b", 0.0308, 0.3388, 0.2504], ["F", "4b", 0.1899, 0.1941, 0.6904], ["F", "4b", 0.3473, 0.2757, 0.3433], ["F", "4b", 0.4866, 0.1606, 0.7579]], "relaxed_in": "r²SCAN", "starting_structure": "a calculated one from the Alexandria database"}, "values": {"filled_shells": {"Ag 4d": {"electrons_per_atom": 9.7, "centre_eV": -1.98, "lower_mark_eV": -4.7, "upper_mark_eV": -0.7}, "F 2p": {"electrons_per_atom": 5.7, "centre_eV": -3.98, "lower_mark_eV": -5.5, "upper_mark_eV": -1.5}}, "states_at_the_fermi_level_per_eV_per_atom": 0.094, "mean_states_per_eV_per_atom_in_ranges_from_the_fermi_level": {"−1.5 to 0 eV": 1.2, "−0.3 to 0 eV": 0.55, "0 to 0.3 eV": 0.12, "0 to 1.5 eV": 0.1}, "shares_at_the_fermi_level_percent": {"Ag 4d": 64, "F 2p": 33, "the rest": 2}, "states_at_the_fermi_level_per_eV_per_atom_of_its_element": {"Ag 4d": 0.17, "Sr 4d": 0.002, "F 2p": 0.052}}, "ground_state": {"method": "r²SCAN", "program": "our DFT code", "energy_above_hull_meV_per_atom": 45, "magnetic_order": "antiferromagnetic", "kind_of_order_is_decided_in_this_method": false}, "notes_on_the_results": {"notes": ["Within 1.5 eV of the Fermi level the density of states, per eV and atom and averaged over about 0.1 eV, is highest (2.34) at −1.35 eV. It stays above half of that from −2.48 to −0.93 eV, which reaches beyond those 1.5 eV. Within 1.5 eV of the Fermi level it is lowest (0.000) at +1.35 eV.", "The remaining notes are on the crystal's structure and ground state.", "The crystal's relaxation began in space group Im-3 with 20 atoms in the primitive cell, and didn't keep that symmetry.", "The magnetic order is undecided, since the lowest states are too close to rank with confidence.", "Against the structure on which the magnetic orders were first compared, the lowest one's relaxation strains the crystal by up to 5.4% and shifts atoms by up to 0.60 Å."]}, "run_times": {"this_property": ["Our DFT code, r²SCAN single point with density of states, 2 runs (40 atoms, 75 k-points, 600-point k-mesh for the density of states, spin-polarised): 8.9 to 11 min each on 16 vCPUs (AMD EPYC).", "Of these, the runs added for the analysis of the shells (methods run: r²SCAN) used 2.9 vCPU-hours.", "Of these, the runs added for the analysis of the Fermi level (methods run: r²SCAN) used 2.4 vCPU-hours.", "A calculation may also rest on runs that weren't added for it."]}}